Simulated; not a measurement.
{"formula": "Na3BaYb2BiSb2", "space_group": "Amm2", "property": "Mössbauer parameters", "of": {"nucleus": "121Sb"}, "method": {"name": "r²SCAN+rVV10", "program": "dft", "known_error": "In our tests its isomer shifts missed 16 measured ones by 0.5 mm/s on average, and its quadrupole couplings missed 83 measured ones of various elements, three of them Sb's, by 10% in the median."}, "notes": ["The parameters are for atoms at rest. Velocities are for the γ ray of 37.13 keV. The coupling is eQVzz, for the ground level's tabulated quadrupole moment Q of −543 mb (Stone, IAEA, INDC(NDS)-0833, 2021).", "The isomer shift is against InSb, from the density at the nucleus by a straight line that is fitted to the measured shifts of 16 sites. In our tests that line put InSb itself at +0.47 mm/s, and not at zero. How well it ranks similar crystals hasn't been tested.", "Spin–orbit coupling is left out, which can move the gradients at and beside Yb, Bi and Sb. In our tests it moved some heavy elements' by next to nothing, and Bi's in Bi₂Se₃ by over half.", "The remaining notes are on the crystal's structure and ground state.", "r²SCAN binds trivalent Yb too weakly, by about 0.6 eV for each Yb atom beyond its usual error, and divalent YbCl₂ by 0.4, in our tests against measurement."], "caution": "The crystal's structure or ground state is in some doubt; see the notes after the results.", "structure": {"cell": {"a": 4.807, "b": 14.34, "c": 7.918}, "sites": [["Na", "2a", 0, 0, 0], ["Na", "4d", 0, 0.1208, 0.3697], ["Ba", "2b", 0.5, 0, 0.6818], ["Yb", "4e", 0.5, 0.2093, 0.0452], ["Bi", "2b", 0.5, 0, 0.2302], ["Sb", "4d", 0, 0.177, 0.7553]], "relaxed_in": "r²SCAN+rVV10", "starting_structure": "a calculated one from the Open Quantum Materials Database"}, "values": {"sites": {"Sb": {"isomer_shift_mm_per_s": 1.41, "quadrupole_coupling_mm_per_s": 1.3, "Vzz_1e21_V_per_m2": -2.95, "asymmetry": 0.21, "Vzz_axis": "towards a neighbouring Na"}}}, "ground_state": {"method": "r²SCAN+rVV10", "program": "dft", "energy_above_hull_meV_per_atom": 56, "magnetic_order": "none"}, "notes_on_the_results": {"notes": ["By Löwdin's projections, Sb's valence shell holds 1.48 s and 4.14 p electrons, of which the p orbital along the axis of Vzz holds 1.39 electrons, and the two across it 1.38 each on average. These counts move charge from anions to cations, so they compare only between sites with like neighbours, and to about 0.03 electron. In our tests an imbalance of under 0.2 electron followed the gradient poorly. In a few test crystals an s electron was worth about −19 mm/s of shift, and a p electron +1.", "The remaining notes are on the crystal's structure and ground state.", "r²SCAN puts ytterbium's filled 4f states too high, which often closes a gap. In that functional the crystal's electrons nearly fill whole bands, so the real one may well be a semiconductor.", "Spin–orbit coupling takes the ground state's density of states at the Fermi level from 0.26 to 1.71 per eV per atom. So large a change may come from a sharp peak, and is then unreliable."]}, "run_times": {"this_property": ["r²SCAN+rVV10 single point with electric field gradients, 2 runs (9 atoms): 36 s (720 k-points) and 60 s (1,440 k-points) on 16 vCPUs (AMD EPYC).", "r²SCAN+rVV10 single point (9 atoms, 320 k-points): 49 s on 16 vCPUs (Intel Xeon).", "Together these used 39 vCPU-minutes."]}}